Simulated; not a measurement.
{"material": "amorphous SiO₂", "defect": "Fe in place of Si", "method": "These results are calculated by density functional theory, in the hybrid HSE06 unless a key names another functional. The film is modelled by 6 periodic cells, with no surface, which were chosen from 12 for a low energy, a wide gap and few dangling bonds. First the learned potential PET-MAD-S 1.6 quenched them from the melt at about 80 K/ps, with springs to keep hot anions from pairing. r²SCAN then aged each by keeping whichever of over 100 local disturbances lowered it, and r²SCAN+rVV10 relaxed it to zero stress. Plain r²SCAN then relaxed its atoms once more. Each site is a random Si atom of a cell. The film only relaxes about the defect, and isn't melted or annealed with it, so an impurity that was there during growth may be bonded otherwise. Our plane-wave PAW DFT code relaxed each charge at fixed volume and spin, first in r²SCAN (500 eV) from distorted starts and from the neighbouring charges' structures, and then in HSE06 (450 eV) from the best of those, at the k-point (¼, ¼, ¼), with Γ too for the band edges. Spin–orbit coupling and zero-point motion are left out. Charged cells have Kumagai and Oba's correction, and vertical levels that of Gake et al., both in our own code, with the film's dielectric constants from perturbation theory in r²SCAN, at Γ in one to three of its cells.", "known_error": "In our tests, mostly on vacancies, H and main-group guests in oxides and nitrides, a site's thermodynamic level in HSE06 moved by 0.05 eV in VASP at the same structures (root mean square), by 0.2 in a cell four times as large, and by 0.2 with 60% more starts, which moved a mean of six sites by 0.1. Most hardly moved, and a few by 1 eV or more. Those starts moved HSE06's vertical levels by 0.4 eV, and formation energies in both HSE06 and r²SCAN by 0.2, apart from two sites in Si₃N₄. Where we compared them, HSE06's gaps of such cells lay from about 1.5 eV under measured ones (SiO₂ and AlN) to about 1 over (Nb₂O₅), so whether a level near an edge is in a real film's gap isn't settled.", "check_against_measurements": "In HSE06, eleven vertical levels in amorphous oxides were 0.9 eV from measured absorption, photoemission and detrapping energies (root mean square), which misses our bar of 0.6, though an absorption also has the attraction that these leave out. The error in a change was 1.2 eV, against 2.1 for predicting none. HSE06's thermodynamic levels in two silicate glasses failed against redox potentials in melts: under 80% of pairs were in order, and changes were worse than predicting none. A melt compensates each charge and these cells don't, and the errors follow the defect's charge, by about 1 eV for each unit.", "warnings": ["Some of these results are doubtful; see the notes after them."], "definitions": "A level is the Fermi level at which two relaxed charges are equal in energy, whatever barrier lies between them. A vertical level keeps the atoms of its first charge, and has no attraction between electron and hole. Each method's edges are its own highest filled and lowest empty levels of the same cell with nothing added. They can be tail states, and they and the film's own traps can lie on the miscoordinated atoms that a fast quench leaves. U is the level at which a charge gains an electron less that at which it loses one. It is given only at sites where every carrier is on or beside the defect, and the spin on the Fe changes in both steps with no bond between anions made or broken, so its mean needn't be the difference of the mean levels. A carrier counts as spread if under about half of it lies in a sphere of 15 atoms' volume. So small a cell can't hold a shallow, hydrogen-like state. A state with no unpaired electron is spin-restricted. Each method has its own state of each charge, which is the lowest that it found, except that one with a spread carrier has to be 0.7 eV lower to count, and one with a carrier trapped elsewhere 0.5 eV. Charges that weren't tried can be lower, as the film itself can trap further carriers. A bond is any contact within 0.45 Å of the covalent radii's sum that no third atom bridges at over 80°. Formation energies have the Fermi level at the method's own valence edge, and exchange atoms with bcc Fe and Si. They leave out what the glass itself gained, where undoing the defect shows a gain. If the Fe held all the change, its formal valence would be the charge plus 4. An atom's spin or share is that in its Voronoi cell.", "charges_tried": ["+1", "0", "−1", "−2"], "charges_left_out_as_too_large_for_the_cell": ["−3"], "site": "5 of 6", "place_angstrom": [10.19, 10.55, 8.15], "bonds_of_the_Si_that_was_there_in_r2scan": "O at 1.60, O at 1.61, O at 1.62, O at 1.63 Å", "the_host_cells_atoms_by_number_of_bonds_in_r2scan": {"O": {"2": 72}, "Si": {"4": 36}}, "structure_before_relaxing_made_from_the_r2scan_host": {"lattice_angstrom": [[11.877, -0.06, -0.297], [-0.068, 11.385, -0.465], [-0.317, -0.476, 11.243]], "positions_angstrom": {"O1": [5.76, 6.25, 10.24], "O2": [6.48, -0.36, 7.38], "O3": [9.84, 4.15, 0.96], "O4": [4.8, 6.81, 7.69], "O5": [5.25, 3.54, -0.12], "O6": [11.4, 9.49, 7.95], "O7": [1.22, 1.02, 10.57], "O8": [0.94, 4.47, 8.99], "O9": [3.06, 2.71, 9.34], "O10": [4.76, 6.53, 3.7], "O11": [6.75, 5.13, 1.15], "O12": [8.39, 1.08, 6.36], "O13": [3.46, 5.29, 9.33], "O14": [11.2, 0.19, 5.59], "O15": [4.84, 10.05, 8.8], "O16": [8.43, 9.53, -0.23], "O17": [0.31, 7.93, 6.27], "O18": [10.52, 5.15, 7.31], "O19": [1.69, 4.62, 3.09], "O20": [1.73, 10.85, 5.32], "O21": [11.64, 9.66, 3.37], "O22": [7.74, 4.56, 10.16], "O23": [7.79, 10.16, 4.8], "O24": [3.38, 1.71, 6.04], "O25": [1.14, 8.69, 1.66], "O26": [3.09, -0.08, 7.99], "O27": [7.16, 10.96, 9.42], "O28": [11.54, 10.78, 1.01], "O29": [11.13, 3.67, 3.34], "O30": [5.88, 9.14, 3.41], "O31": [1.48, 3.14, 5.09], "O32": [8.21, 7.13, 0.59], "O33": [2.55, 6.49, 1.58], "O34": [5.38, 1.32, 9.15], "O35": [4.0, 4.14, 4.92], "O36": [0.9, 0.68, 3.74], "O37": [10.39, 8.42, 1.27], "O38": [9.08, 2.22, 2.79], "O39": [0.43, 2.06, 1.6], "O40": [10.5, 5.2, 9.89], "O41": [5.85, 4.47, 8.34], "O42": [8.43, 3.48, 5.41], "O43": [0.14, 6.98, 8.76], "O44": [8.76, 6.06, 5.4], "O45": [2.18, 11.55, 1.0], "O46": [9.72, 10.61, 9.69], "O47": [0.37, 5.49, 5.24], "O48": [2.37, 10.06, 9.78], "O49": [11.27, 2.87, 10.47], "O50": [2.61, 6.65, 6.09], "O51": [4.87, 4.12, 2.52], "O52": [2.78, 4.05, 7.15], "O53": [8.74, 4.79, 3.16], "O54": [9.83, 7.63, 7.18], "O55": [2.08, 3.88, 0.6], "O56": [8.58, 0.67, 0.89], "O57": [3.46, 8.61, 2.96], "O58": [8.94, 10.24, 7.17], "O59": [8.21, 9.15, 2.38], "O60": [2.93, 8.65, 7.65], "O61": [7.23, 0.16, 3.11], "O62": [4.5, 8.36, 5.51], "O63": [6.49, 4.88, 4.53], "O64": [12.04, 5.45, 0.88], "O65": [10.86, 0.6, 8.24], "O66": [10.53, 2.55, 6.63], "O67": [8.22, 3.13, 7.99], "O68": [8.02, 5.79, 7.86], "O69": [1.38, 7.4, 3.87], "O70": [1.12, 1.52, 7.31], "O71": [4.06, 1.26, -0.15], "O72": [6.72, 2.42, 1.75], "Si73": [2.38, 0.64, 6.76], "Si74": [1.17, 6.89, 5.38], "Si75": [8.08, 4.83, 4.62], "Si76": [5.0, 4.93, 3.92], "Si77": [8.91, 2.57, 6.63], "Si78": [0.38, 11.02, 4.43], "Si79": [1.68, 5.13, 1.58], "Si80": [2.34, -0.01, 11.17], "Si81": [4.96, 5.73, 8.9], "Si82": [11.41, 1.22, 6.86], "Si83": [0.97, 2.71, 0.21], "Si84": [2.16, 7.78, 2.51], "Si85": [0.64, 4.23, 4.26], "Si86": [2.52, 4.12, 8.73], "Si87": [3.27, 9.99, 8.44], "Si88": [7.87, 1.35, 2.16], "Si89": [11.62, 9.34, 1.76], "Si90": [11.41, 7.98, 7.39], "Si91": [5.91, 3.77, 1.33], "Si92": [8.62, 11.03, -0.79], "Si93": [7.47, 4.44, 8.57], "Si94": [5.99, -0.18, 8.91], "Si95": [4.7, 8.15, 3.91], "Si96": [9.28, 6.15, 6.92], "Si97": [3.75, 7.59, 6.74], "Si98": [-0.37, 5.43, 8.9], "Si99": [9.73, 3.69, 2.53], "Si100": [0.83, 0.6, 2.14], "Si101": [4.27, 1.99, 10.14], "Si102": [7.25, 6.03, -0.09], "Si103": [7.87, 10.96, 6.2], "Si104": [8.8, 8.56, 1.0], "Si105": [10.65, 4.21, 11.17], "Si106": [7.23, 10.04, 3.3], "Si107": [2.95, 3.27, 5.77], "Fe108": [10.19, 10.55, 8.15]}}, "gap_in_hse06_ev": 7.45, "gap_in_r2scan_ev": 6.3, "levels": [{"charges": "+1/0", "above_valence_edge_in_hse06_ev": 0.6, "below_conduction_edge_in_hse06_ev": 6.85, "above_valence_edge_in_r2scan_ev": 0.42}, {"charges": "0/−1", "above_valence_edge_in_hse06_ev": 2.42, "below_conduction_edge_in_hse06_ev": 5.03, "above_valence_edge_in_r2scan_ev": 2.18}, {"charges": "−1/−2", "above_valence_edge_in_hse06_ev": 7.15, "below_conduction_edge_in_hse06_ev": 0.3, "above_valence_edge_in_r2scan_ev": 6.48}], "vertical_levels": [{"from_charge": "+1", "to_charge": "0", "above_valence_edge_in_hse06_ev": 1.95, "below_conduction_edge_in_hse06_ev": 5.5}, {"from_charge": "0", "to_charge": "+1", "above_valence_edge_in_hse06_ev": -0.38, "below_conduction_edge_in_hse06_ev": 7.83, "notes_on_hse06": ["Here it lies within the valence band."]}, {"from_charge": "0", "to_charge": "−1", "above_valence_edge_in_hse06_ev": 3.82, "below_conduction_edge_in_hse06_ev": 3.63}, {"from_charge": "−1", "to_charge": "0", "above_valence_edge_in_hse06_ev": 1.23, "below_conduction_edge_in_hse06_ev": 6.22}, {"from_charge": "−1", "to_charge": "−2", "above_valence_edge_in_hse06_ev": 8.47, "below_conduction_edge_in_hse06_ev": -1.02, "notes_on_hse06": ["Here it lies within the conduction band."]}, {"from_charge": "−2", "to_charge": "−1", "above_valence_edge_in_hse06_ev": 5.21, "below_conduction_edge_in_hse06_ev": 2.24}], "u_by_charge_in_hse06_ev": {"0": 1.82, "−1": 4.73}, "states_in_hse06": [{"charge": "+1", "unpaired_electrons": 3, "carriers": "on or beside the defect", "lowest_of_the_charges_tried_at_fermi_levels": "below 0.60 eV", "formation_energy_in_r2scan_ev": 6.03, "correction_included_in_hse06_ev": 0.48, "bonds_of_the_added_Fe": "O at 1.66, O at 1.69, O at 1.69, O at 1.73 Å", "atoms_with_most_spin": [{"atom": "Fe108", "spin": 2.63}, {"atom": "O6", "spin": 0.11, "from_the_added_atom_angstrom": 1.7, "bonds": "Si at 1.65, Fe at 1.73 Å"}, {"atom": "O58", "spin": 0.1, "from_the_added_atom_angstrom": 1.7, "bonds": "Fe at 1.69, Si at 1.69 Å"}], "other_minima": [{"uncorrected_energy_over_this_in_hse06_ev": 0.19, "unpaired_electrons": 5}, {"uncorrected_energy_over_this_in_hse06_ev": 0.3, "unpaired_electrons": 5}, {"uncorrected_energy_over_this_in_hse06_ev": 0.35, "unpaired_electrons": 5}, {"uncorrected_energy_over_this_in_hse06_ev": 0.47, "unpaired_electrons": 1}], "unpaired_electrons_tried_in_either_method": [1, 3, 5], "starts": {"HSE06": 9, "r²SCAN": 18}, "largest_force_ev_per_angstrom": 0.01, "relaxed_positions_of_atoms_that_moved_over_0.15_angstrom": {"O6": [11.58, 9.53, 7.76], "O12": [8.4, 1.12, 6.52], "O32": [8.12, 7.17, 0.7], "O56": [8.41, 0.7, 0.91], "O68": [8.08, 5.91, 7.94], "Si92": [8.45, 11.03, -0.72]}}, {"charge": "0", "unpaired_electrons": 4, "carriers": "on or beside the defect", "lowest_of_the_charges_tried_at_fermi_levels": "above 0.60 eV and below 2.42 eV", "formation_energy_in_r2scan_ev": 6.46, "bonds_of_the_added_Fe": "O at 1.72, O at 1.74, O at 1.76, O at 1.79 Å", "atoms_with_most_spin": [{"atom": "Fe108", "spin": 3.42}, {"atom": "O6", "spin": 0.16, "from_the_added_atom_angstrom": 1.8, "bonds": "Si at 1.60, Fe at 1.79 Å"}, {"atom": "O46", "spin": 0.16, "from_the_added_atom_angstrom": 1.8, "bonds": "Si at 1.61, Fe at 1.76 Å"}, {"atom": "O58", "spin": 0.11, "from_the_added_atom_angstrom": 1.7, "bonds": "Si at 1.62, Fe at 1.74 Å"}], "unpaired_electrons_tried_in_either_method": [0, 2, 4], "starts": {"HSE06": 1, "r²SCAN": 12}, "largest_force_ev_per_angstrom": 0.026, "relaxed_positions_of_atoms_that_moved_over_0.15_angstrom": {"O2": [6.37, -0.21, 7.38], "O6": [11.69, 9.47, 7.99], "O16": [8.08, 9.57, -0.03], "O23": [7.63, 10.27, 4.81], "O46": [9.62, 10.2, 9.82], "O54": [9.94, 7.7, 7.28], "O58": [8.74, 10.27, 7.16], "O59": [8.22, 9.09, 2.54], "Si90": [11.55, 7.96, 7.45], "Si92": [8.5, 10.95, -0.74], "Si103": [7.73, 11.08, 6.19], "Fe108": [10.16, 10.4, 8.15]}}, {"charge": "−1", "unpaired_electrons": 5, "carriers": "on or beside the defect", "lowest_of_the_charges_tried_at_fermi_levels": "above 2.42 eV and below 7.15 eV", "formation_energy_in_r2scan_ev": 8.63, "correction_included_in_hse06_ev": 0.37, "bonds_of_the_added_Fe": "O at 1.82, O at 1.83, O at 1.84, O at 1.87 Å", "atoms_with_most_spin": [{"atom": "Fe108", "spin": 4.23}, {"atom": "O65", "spin": 0.18, "from_the_added_atom_angstrom": 1.8, "bonds": "Si at 1.57, Fe at 1.82 Å"}, {"atom": "O46", "spin": 0.17, "from_the_added_atom_angstrom": 1.8, "bonds": "Si at 1.57, Fe at 1.83 Å"}, {"atom": "O58", "spin": 0.17, "from_the_added_atom_angstrom": 1.8, "bonds": "Si at 1.57, Fe at 1.84 Å"}], "unpaired_electrons_tried_in_either_method": [1, 3, 5], "starts": {"HSE06": 1, "r²SCAN": 17}, "largest_force_ev_per_angstrom": 0.027, "relaxed_positions_of_atoms_that_moved_over_0.15_angstrom": {"O6": [11.72, 9.44, 7.95], "O16": [8.24, 9.6, -0.17], "O42": [8.28, 3.51, 5.43], "O46": [9.7, 10.7, 9.98], "O51": [4.79, 4.26, 2.49], "O56": [8.28, 0.76, 0.88], "O63": [6.51, 5.04, 4.43], "O65": [10.82, 0.83, 8.22], "O66": [10.49, 2.57, 6.4], "O72": [6.63, 2.54, 1.93]}}, {"charge": "−2", "unpaired_electrons": 4, "carriers": "on or beside the defect", "lowest_of_the_charges_tried_at_fermi_levels": "above 7.15 eV", "formation_energy_in_r2scan_ev": 15.11, "correction_included_in_hse06_ev": 1.56, "bonds_of_the_added_Fe": "O at 1.92, O at 1.94, O at 1.96, O at 2.10 Å", "atoms_with_most_spin": [{"atom": "Fe108", "spin": 3.69}], "unpaired_electrons_tried_in_either_method": [0, 2, 4], "starts": {"HSE06": 1, "r²SCAN": 15}, "largest_force_ev_per_angstrom": 0.023, "relaxed_positions_of_atoms_that_moved_over_0.15_angstrom": {"O2": [6.38, -0.26, 7.27], "O6": [11.69, 9.54, 7.91], "O11": [6.68, 5.29, 1.1], "O12": [8.21, 1.14, 6.14], "O16": [8.7, 9.69, -0.38], "O23": [7.6, 10.17, 4.69], "O25": [1.05, 8.56, 1.62], "O27": [7.24, 10.93, 9.25], "O30": [5.76, 9.15, 3.26], "O32": [8.13, 7.3, 0.47], "O42": [8.22, 3.54, 5.71], "O46": [9.77, 11.32, 9.99], "O51": [4.81, 4.27, 2.51], "O53": [8.73, 4.64, 3.28], "O56": [8.04, 0.67, 0.84], "O58": [8.85, 10.22, 6.95], "O59": [8.04, 9.37, 2.17], "O61": [6.99, 0.3, 3.15], "O65": [10.2, 1.31, 7.77], "O66": [10.53, 2.7, 5.94], "O67": [8.36, 3.09, 8.11], "O70": [0.96, 1.48, 7.31], "O72": [6.69, 2.65, 1.91], "Si77": [9.02, 2.43, 6.71], "Si82": [11.27, 1.4, 6.57], "Si88": [7.7, 1.41, 2.18], "Si91": [5.88, 3.92, 1.35], "Si92": [8.68, 11.26, -0.85], "Si104": [8.76, 8.72, 0.89], "Si106": [7.07, 10.13, 3.2], "Fe108": [10.2, 10.79, 8.18]}}], "notes_on_the_results": {"warnings": ["HSE06 often shares a hole between two O in silica, as at five of our six sites of Al there, where spin resonance finds it on one."]}}